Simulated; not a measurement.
{"formula": "Nb6RuIr5", "space_group": "C2/m", "property": "plasma frequency and Fermi velocity", "method": {"name": "r²SCAN", "program": "The DFT code and BoltzTraP2 26.3.1", "known_error": "In our tests on 28 metals, its plasma frequencies missed the measured ones by 13% in the median and were mostly too high, most of all in the magnets Fe and FeSn, at 1.7 and 2.6 times the measured."}, "notes": ["The sums over the Fermi surface are at 300 K, without spin–orbit coupling. The plasma frequency is Drude's, unscreened. All electrons are taken to have one mean free path λ, which isn't calculated. Correlations that make electrons heavier are left out."], "caution": "Some of these results are doubtful; see the notes after them.", "values": {"plasma_frequency_eV": 6.73, "rms_fermi_velocity_1e5_m_per_s": 5.89, "resistivity_times_mean_free_path_1e-16_ohm_m2": 6.77, "lowest_plasma_frequency_eV": 6.57, "highest_plasma_frequency_eV": 6.83, "resistivity_times_mean_free_path_along_best_axis_1e-16_ohm_m2": 6.55, "resistivity_times_mean_free_path_along_worst_axis_1e-16_ohm_m2": 7.17}, "structure": {"cell": {"a": 13.812, "b": 5.758, "c": 4.787, "beta": 93.36}, "sites": [["Nb", "4g", 0, 0.2491, 0], ["Nb", "8j", 0.166, 0.2495, 0.6623], ["Ru", "2c", 0, 0, 0.5], ["Ir", "2d", 0, 0.5, 0.5], ["Ir", "4i", 0.1678, 0, 0.1628], ["Ir", "4i", 0.3337, 0, 0.835]], "relaxed_in": "r²SCAN", "starting_structure": "a calculated one from the Alexandria database"}, "ground_state": {"method": "r²SCAN", "program": "dft", "energy_above_hull_meV_per_atom": 47, "magnetic_order": "none"}, "notes_on_the_results": {"notes": ["The plasma frequency is 6.83 eV at 8° from [10−1], 6.79 along b and 6.57 at 27° from the normal to the ab plane, with a root mean square of 6.73. On their own k-mesh, these sums have 0.79 states per eV and atom at the Fermi level.", "The resistivity times λ is 6.55 × 10⁻¹⁶ Ω m² along b, 6.63 at 5° from [10−1] and 7.17 at 23° from the normal to the ab plane, with a harmonic mean of 6.77.", "A check of the slopes at some points suggests that the interpolation makes the plasma frequency about 5% too low."]}, "run_times": {"this_property": ["r²SCAN single point with band energies, 32 runs (12 atoms, 240 k-points): from 12 s (bands at 114 k-points) to 78 s (bands at 986 k-points) on 16 vCPUs, summing to 16 min.", "BoltzTraP2, band interpolation and Boltzmann transport, 4 runs (12 atoms, 10 bands): from 4 s (114 irreducible k-points) to 28 s (2,341 irreducible k-points) on 4 vCPUs (Intel Xeon), summing to 48 s.", "BoltzTraP2, band interpolation and Boltzmann transport, 2 runs (12 atoms, 10 bands): 1.9 min (6,645 irreducible k-points) and 12 min (13,804 irreducible k-points) on 32 vCPUs (AMD EPYC).", "Together these used 12 vCPU-hours."]}}